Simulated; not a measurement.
{"formula": "LiIBr5", "space_group": "P-1", "property": "Bader charges", "method": {"name": "r²SCAN+rVV10, with Bader's analysis of the density", "program": "our DFT code", "known_error": "In our tests on over 100 crystals, our DFT code's and VASP's mean charges of an element differed by 0.01 e in the median, and by about 0.3 e at most, in perchlorates, where our DFT code's match a calculation with all the electrons."}, "notes": ["Sites are numbered by element in the order of the structure's list, and are given only where an element's atoms differ by 0.05 e or more.", "A Bader charge is not an oxidation state: in a salt it's usually smaller, and in an alloy it also counts how the atoms share the space.", "Our own script averages the atoms' charges, and gives any maximum of the density on a bond between two like atoms of a non-metal or metalloid to those atoms.", "The values leave out spin–orbit coupling.", "The remaining notes are on the crystal's structure and ground state.", "The gap of a halide in r²SCAN+rVV10 is typically 25 to 35% too narrow, by our tests."], "caution": "The crystal's structure or ground state is in some doubt; see the notes after the results.", "structure": {"cell": {"a": 7.986, "b": 7.811, "c": 7.99, "alpha": 91.53, "beta": 90.97, "gamma": 114.41}, "sites": [["Li", "1a", 0, 0, 0], ["Li", "1d", 0.5, 0, 0], ["I", "2i", 0.1415, 0.5344, 0.2791], ["Br", "2i", 0.1025, 0.3505, 0.821], ["Br", "2i", 0.1185, 0.8259, 0.7487], ["Br", "2i", 0.347, 0.2286, 0.0333], ["Br", "2i", 0.3947, 0.8839, 0.3127], ["Br", "2i", 0.448, 0.4091, 0.3673]], "relaxed_in": "r²SCAN+rVV10", "starting_structure": "a calculated one from the Alexandria database"}, "values": {"mean_charges_e": {"Li": 0.91, "I": 0.74, "Br": -0.33}, "charges_of_unlike_sites_e": {"Br1": -0.21, "Br2": -0.46, "Br3": -0.57, "Br4": -0.38, "Br5": -0.03}, "mean_basin_volumes_Å3": {"Li": 4.2, "I": 31.1, "Br": 36.7}}, "ground_state": {"method": "r²SCAN+rVV10", "program": "our DFT code", "energy_above_hull_meV_per_atom": 60, "magnetic_order": "none"}, "notes_on_the_results": {"notes": ["The basins leave out 3% of the cell, where the density is under 0.001 electrons per bohr³.", "The remaining notes are on the crystal's structure and ground state.", "The crystal's relaxation moved far from the starting structure."]}, "run_times": {"this_property": ["Our DFT code, r²SCAN+rVV10 single point with Bader charges (14 atoms, 120 k-points): 18 s on 16 vCPUs (Intel Xeon)."]}}